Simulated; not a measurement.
{"material": "amorphous Si₀.₆Sc₀.₄O₁.₈ on Si", "family": "amorphous insulators on silicon, germanium and other cubic channels", "design": {"channel": "Si", "host": "Si", "guest": "Sc", "share": 0.4, "nitrogen": 0}, "what": "one periodic stack of amorphous Si₀.₆Sc₀.₄O₁.₈ and Si(001), with two interfaces", "formula": "Sc18O97Si115", "method": "A stack is periodic, with two abrupt interfaces on Si(001), and has no native oxide, interlayer, hydrogen or fixed charge. The insulator has just enough extra anions to take the electrons of the faces' cut bonds. The insulator was melted and quenched between the faces by the learned potential PET-MAD, with every mass set to 25 u, under restraints that keep the channel whole, its back bonds free of anions, the anions apart and the film unpolarised. Then r²SCAN relaxed it for up to about eight steps at one k-point, with the channel's inner planes held, and lined up the two sides by the potentials at their atoms. The insulator's edges are medians over 6 cells of the glass alone, which PET-MAD quenched and r²SCAN relaxed. They are from PBE0 with 1/ε∞ of exact exchange, in one snapshot of PET-MAD's zero-point and 300 K vibrations. The channel's edges are HSE06's at r²SCAN's lattice, with the valence edge raised as spin–orbit coupling raises r²SCAN's. The code is our DFT code, but for the channel's lattice and spin–orbit shift and the glass's ε∞, which are VASP's.", "check_against_measurements": {"summary": "This method failed its check, against internal photoemission from one group on 12 channels and photoemission from seven groups on silicon. Between channels, a change in the insulator's conduction edge over the channel's valence edge was 0.68 eV off (root mean square), where 0.5 was allowed and predicting no change gives 0.70. A change of insulator was 0.69 eV off for electrons, against 0.64, and 0.87 for holes, against 0.92. Without silica, both were about twice as far off as predicting no change. Against internal photoemission, the conduction edges of insulators other than silica lay 0.5 eV too low on silicon, on average, and 0.5 eV too high on germanium. Barriers for holes were 0.7 eV too high on average, and Al₂O₃'s and HfO₂'s on silicon 0.9 to 2.3 eV too high. Nine of the alloy channels weren't compared, SiGe among them. The channel's gap, which the barrier for electrons subtracts, is unchecked, as are the density, the permittivity and the bonds.", "properties": {}}, "caveats": ["The potential feels no long-range field, and it sets where the ions near the interface end up, and so the interface's dipole. Melting eight pairs again in r²SCAN moved their mean barriers by up to 0.7 eV, and the standard errors leave that out.", "A stack has a gap if r²SCAN gives it over 0.3 eV at its one k-point. The others are averaged in, and the mean is unsound if they are the majority.", "By our own rule, a cell is partly crystallised if its cations' strongest Bragg peak is over half a perfect crystal's. Glassy ones have 0.15 to 0.4 of it, and some lie between.", "The hybrid's gaps of these glasses can miss those of real films by about 2 eV either way. Silica's is 9.9 eV against a measured 8.9 (Afanas'ev and Stesmans, 2000)."], "against_photoemission": "This very pair wasn't compared. In the check's Si₀.₆Hf₀.₄O₂ on Si, the insulator's conduction edge over the channel's valence edge is 0.28 eV above one group's measured value, and the barrier for holes is 1.22 eV above one group's measured value. In the check's SiO₂ on Si, the insulator's conduction edge over the channel's valence edge is 0.11 eV below the median of 3 series of measurements (whose values span 0.2 eV), and the barrier for holes is 1.13 eV above the median of 5 series of measurements (whose values span 0.5 eV). This design may miss by another amount.", "this_stack": {"electron_barrier_ev": 2.393, "hole_barrier_ev": 4.343, "r2scan_gap_at_one_k_point_ev": 0.693}, "mean_of_all_stacks": {"electron_barrier_ev": 2.176, "hole_barrier_ev": 4.56, "percent_with_a_gap": 80.0}, "partly_crystallised": false, "strongest_bragg_peak_of_the_cations": 0.239, "mean_atom_of_the_channel_faces": {"bonds_to_insulator_anions": 1.938, "bonds_to_insulator_cations": 0.0, "bonds_along_the_face": 0.0, "share_with_under_four_bonds": 0.062}, "largest_force_left_ev_angstrom": 0.121, "quench_ps": 13.8, "structure_from_learned_potential": {"lattice_angstrom": [[10.88, 0.0, 0.0], [0.0, 10.88, 0.0], [0.0, 0.0, 32.068]], "sites_fractional": [["Si", 0.02, 0.0265, 0.4073], ["Si", 0.224, 0.2216, 0.4172], ["Si", 0.0054, 0.4603, 0.4227], ["Si", 0.2588, 0.7819, 0.4306], ["Si", 0.4792, 0.9779, 0.4249], ["Si", 0.7741, 0.2793, 0.4269], ["Si", 0.5194, 0.544, 0.4261], ["Si", 0.7421, 0.7386, 0.4221], ["Si", 0.1251, 0.3628, 0.3741], ["Si", 0.3788, 0.1197, 0.3816], ["Si", 0.1295, 0.8692, 0.3793], ["Si", 0.3649, 0.6344, 0.3852], ["Si", 0.6222, 0.3826, 0.3869], ["Si", 0.859, 0.1325, 0.38], ["Si", 0.6229, 0.8739, 0.3817], ["Si", 0.8906, 0.6208, 0.3861], ["Si", 0.9939, 0.2434, 0.3359], ["Si", 0.2524, 0.0013, 0.3381], ["Si", 0.9998, 0.7457, 0.3396], ["Si", 0.252, 0.5029, 0.3397], ["Si", 0.503, 0.253, 0.3416], ["Si", 0.7442, 0.9976, 0.339], ["Si", 0.4959, 0.7492, 0.3397], ["Si", 0.7534, 0.502, 0.342], ["Si", 0.125, 0.125, 0.2969], ["Si", 0.375, 0.375, 0.2969], ["Si", 0.125, 0.625, 0.2969], ["Si", 0.375, 0.875, 0.2969], ["Si", 0.625, 0.125, 0.2969], ["Si", 0.875, 0.375, 0.2969], ["Si", 0.625, 0.625, 0.2969], ["Si", 0.875, 0.875, 0.2969], ["Si", 0.0, 0.0, 0.2544], ["Si", 0.25, 0.25, 0.2544], ["Si", 0.0, 0.5, 0.2544], ["Si", 0.25, 0.75, 0.2544], ["Si", 0.5, 0.0, 0.2544], ["Si", 0.75, 0.25, 0.2544], ["Si", 0.5, 0.5, 0.2544], ["Si", 0.75, 0.75, 0.2544], ["Si", 0.125, 0.375, 0.212], ["Si", 0.375, 0.125, 0.212], ["Si", 0.125, 0.875, 0.212], ["Si", 0.375, 0.625, 0.212], ["Si", 0.625, 0.375, 0.212], ["Si", 0.875, 0.125, 0.212], ["Si", 0.625, 0.875, 0.212], ["Si", 0.875, 0.625, 0.212], ["Si", 0.0, 0.25, 0.1696], ["Si", 0.25, 0.0, 0.1696], ["Si", 0.0, 0.75, 0.1696], ["Si", 0.25, 0.5, 0.1696], ["Si", 0.5, 0.25, 0.1696], ["Si", 0.75, 0.0, 0.1696], ["Si", 0.5, 0.75, 0.1696], ["Si", 0.75, 0.5, 0.1696], ["Si", 0.125, 0.125, 0.1272], ["Si", 0.375, 0.375, 0.1272], ["Si", 0.125, 0.625, 0.1272], ["Si", 0.375, 0.875, 0.1272], ["Si", 0.625, 0.125, 0.1272], ["Si", 0.875, 0.375, 0.1272], ["Si", 0.625, 0.625, 0.1272], ["Si", 0.875, 0.875, 0.1272], ["Si", 0.9996, 0.9994, 0.0832], ["Si", 0.2482, 0.2518, 0.0871], ["Si", 0.9984, 0.5025, 0.0835], ["Si", 0.25, 0.7533, 0.0813], ["Si", 0.5016, 0.9983, 0.0843], ["Si", 0.7506, 0.2484, 0.0817], ["Si", 0.5025, 0.4989, 0.0841], ["Si", 0.7547, 0.7452, 0.0852], ["Si", 0.1279, 0.3753, 0.0439], ["Si", 0.3717, 0.1284, 0.0457], ["Si", 0.1197, 0.8776, 0.037], ["Si", 0.3883, 0.6316, 0.0405], ["Si", 0.6169, 0.3681, 0.0387], ["Si", 0.8784, 0.1234, 0.0381], ["Si", 0.6338, 0.8727, 0.0439], ["Si", 0.8774, 0.6278, 0.0387], ["Si", 0.0346, 0.2288, 0.9988], ["Si", 0.2406, 0.0244, 0.0001], ["Si", 0.9692, 0.7805, 0.9915], ["Si", 0.2702, 0.4898, 0.0044], ["Si", 0.4563, 0.2677, 0.9964], ["Si", 0.7564, 0.9845, 0.9973], ["Si", 0.5459, 0.7294, 0.9969], ["Si", 0.7327, 0.5087, 0.9999], ["O", 0.7306, 0.5808, 0.6906], ["O", 0.6847, 0.4219, 0.7608], ["O", 0.9181, 0.4275, 0.561], ["O", 0.8222, 0.2835, 0.8957], ["O", 0.1166, 0.1188, 0.4292], ["O", 0.6141, 0.6455, 0.8885], ["O", 0.6004, 0.227, 0.8698], ["O", 0.9796, 0.2894, 0.9565], ["O", 0.9954, 0.2425, 0.76], ["O", 0.8255, 0.0546, 0.6752], ["O", 0.7815, 0.4321, 0.9597], ["Si", 0.06, 0.4645, 0.5535], ["Si", 0.7057, 0.7066, 0.6609], ["O", 0.8877, 0.4434, 0.7213], ["O", 0.1049, 0.6505, 0.7231], ["Si", 0.2016, 0.3899, 0.4895], ["O", 0.288, 0.3077, 0.6431], ["Si", 0.2149, 0.9774, 0.7309], ["O", 0.0867, 0.445, 0.674], ["O", 0.8921, 0.2202, 0.6117], ["O", 0.4508, 0.1975, 0.9512], ["O", 0.6999, 0.4452, 0.852], ["O", 0.7751, 0.968, 0.8424], ["O", 0.4156, 0.2868, 0.7636], ["O", 0.5014, 0.4319, 0.6651], ["Si", 0.8873, 0.3756, 0.9292], ["O", 0.1527, 0.1419, 0.9809], ["Sc", 0.8703, 0.9153, 0.7214], ["O", 0.0482, 0.138, 0.6642], ["O", 0.7201, 0.2106, 0.4675], ["O", 0.5242, 0.8765, 0.8773], ["O", 0.7075, 0.3291, 0.576], ["Si", 0.091, 0.0118, 0.8662], ["Sc", 0.4369, 0.1046, 0.7419], ["O", 0.4909, 0.0977, 0.8119], ["O", 0.5425, 0.0469, 0.464], ["O", 0.6357, 0.1689, 0.7426], ["O", 0.0478, 0.0702, 0.8217], ["O", 0.3581, 0.3791, 0.9845], ["O", 0.5836, 0.1654, 0.5341], ["Si", 0.727, 0.2996, 0.8581], ["Sc", 0.8043, 0.272, 0.7531], ["O", 0.1345, 0.4856, 0.5958], ["O", 0.0911, 0.6836, 0.6422], ["O", 0.3187, 0.9674, 0.7685], ["O", 0.1218, 0.8085, 0.5542], ["O", 0.8396, 0.4521, 0.6334], ["O", 0.2043, 0.904, 0.8556], ["O", 0.0826, 0.5885, 0.5258], ["Si", 0.433, 0.3097, 0.6447], ["O", 0.7811, 0.7965, 0.4659], ["Si", 0.7567, 0.8506, 0.5138], ["Sc", 0.6278, 0.6826, 0.5775], ["O", 0.1748, 0.7511, 0.4708], ["O", 0.6151, 0.9089, 0.7696], ["O", 0.5375, 0.7995, 0.9501], ["Sc", 0.2666, 0.2341, 0.9163], ["O", 0.9714, 0.8323, 0.6826], ["O", 0.4814, 0.2838, 0.5978], ["Sc", 0.6472, 0.1128, 0.6745], ["O", 0.0137, 0.7247, 0.9483], ["Si", 0.612, 0.5618, 0.8474], ["Si", 0.1519, 0.5407, 0.6422], ["Si", 0.8487, 0.8732, 0.8708], ["O", 0.6379, 0.6373, 0.8033], ["O", 0.2626, 0.2818, 0.4613], ["Si", 0.9538, 0.7124, 0.8013], ["Si", 0.467, 0.1842, 0.8541], ["Sc", 0.4888, 0.0117, 0.9378], ["O", 0.2084, 0.3647, 0.7338], ["O", 0.7529, 0.8285, 0.9068], ["O", 0.6405, 0.6303, 0.4262], ["O", 0.0705, 0.0006, 0.7457], ["O", 0.7234, 0.3147, 0.6874], ["Sc", 0.0643, 0.4846, 0.7387], ["Si", 0.2048, 0.7586, 0.8376], ["Si", 0.5746, 0.8589, 0.7248], ["Si", 0.3239, 0.4036, 0.7611], ["O", 0.8667, 0.8069, 0.5423], ["O", 0.1061, 0.348, 0.5249], ["Sc", 0.4506, 0.6391, 0.7849], ["O", 0.8903, 0.3705, 0.4382], ["O", 0.1505, 0.1177, 0.8928], ["Si", 0.7978, 0.4423, 0.6807], ["Sc", 0.3969, 0.9398, 0.8346], ["O", 0.3138, 0.447, 0.5151], ["Sc", 0.4412, 0.5998, 0.6795], ["O", 0.9424, 0.565, 0.7904], ["O", 0.4932, 0.7335, 0.7283], ["O", 0.3282, 0.9725, 0.9635], ["O", 0.473, 0.5507, 0.4733], ["O", 0.8709, 0.7681, 0.7632], ["O", 0.6594, 0.0301, 0.9625], ["Sc", 0.5579, 0.3488, 0.7238], ["Si", 0.4093, 0.5608, 0.5198], ["O", 0.3193, 0.6783, 0.5268], ["Si", 0.6485, 0.104, 0.4945], ["O", 0.4839, 0.2127, 0.681], ["O", 0.3713, 0.8802, 0.4394], ["O", 0.2077, 0.4011, 0.905], ["O", 0.957, 0.4836, 0.9064], ["Sc", 0.3003, 0.4686, 0.8588], ["O", 0.366, 0.2907, 0.8571], ["O", 0.7864, 0.7214, 0.6197], ["O", 0.5153, 0.5615, 0.554], ["O", 0.2675, 0.104, 0.7102], ["O", 0.2919, 0.5776, 0.6524], ["O", 0.4033, 0.0772, 0.8829], ["Si", 0.0969, 0.7566, 0.6884], ["Sc", 0.9714, 0.8162, 0.592], ["Si", 0.9983, 0.1021, 0.7759], ["O", 0.865, 0.8876, 0.9826], ["O", 0.6443, 0.1158, 0.614], ["O", 0.9778, 0.936, 0.8863], ["O", 0.9495, 0.9844, 0.607], ["O", 0.1201, 0.4738, 0.4558], ["O", 0.7476, 0.9996, 0.5056], ["O", 0.8554, 0.0596, 0.765], ["Sc", 0.0983, 0.5825, 0.9216], ["O", 0.1998, 0.6451, 0.8698], ["Sc", 0.6904, 0.0567, 0.8], ["O", 0.2632, 0.4858, 0.7976], ["Si", 0.606, 0.2193, 0.5811], ["O", 0.891, 0.7485, 0.8454], ["O", 0.6285, 0.7992, 0.5326], ["Sc", 0.1668, 0.2546, 0.6827], ["Si", 0.842, 0.3499, 0.5957], ["Si", 0.9299, 0.0958, 0.6387], ["O", 0.0969, 0.7553, 0.8031], ["O", 0.7035, 0.8161, 0.6974], ["Si", 0.1724, 0.7113, 0.5221], ["O", 0.7704, 0.2363, 0.8149], ["O", 0.5234, 0.975, 0.6986], ["O", 0.2058, 0.5693, 0.9694], ["O", 0.2064, 0.8576, 0.6997], ["Sc", 0.7752, 0.5783, 0.7613], ["O", 0.6373, 0.6161, 0.9836], ["O", 0.422, 0.5053, 0.7395], ["O", 0.3426, 0.7595, 0.8164], ["O", 0.5673, 0.6913, 0.6414], ["Si", 0.611, 0.7853, 0.9047], ["O", 0.4687, 0.5295, 0.8389]]}, "structure_after_r2scan": {"lattice_angstrom": [[10.88, 0.0, 0.0], [0.0, 10.88, 0.0], [0.0, 0.0, 32.068]], "sites_fractional": [["Si", 0.0275, 0.0341, 0.4071], ["Si", 0.2295, 0.222, 0.4193], ["Si", 0.0082, 0.4588, 0.424], ["Si", 0.2624, 0.7826, 0.4304], ["Si", 0.4812, 0.9744, 0.425], ["Si", 0.778, 0.2814, 0.4277], ["Si", 0.5214, 0.5484, 0.4278], ["Si", 0.7433, 0.7359, 0.4229], ["Si", 0.129, 0.3623, 0.3755], ["Si", 0.3819, 0.12, 0.3827], ["Si", 0.1307, 0.8708, 0.38], ["Si", 0.3682, 0.635, 0.3856], ["Si", 0.6243, 0.3853, 0.3885], ["Si", 0.8604, 0.1331, 0.3809], ["Si", 0.6241, 0.8701, 0.382], ["Si", 0.8933, 0.6205, 0.3875], ["Si", 0.9969, 0.2449, 0.3364], ["Si", 0.2539, 0.0037, 0.3384], ["Si", 0.0001, 0.7464, 0.3399], ["Si", 0.2534, 0.5034, 0.3399], ["Si", 0.5052, 0.2545, 0.3421], ["Si", 0.7449, 0.9974, 0.3393], ["Si", 0.4962, 0.7493, 0.3393], ["Si", 0.7547, 0.5031, 0.3426], ["Si", 0.125, 0.125, 0.2969], ["Si", 0.375, 0.375, 0.2969], ["Si", 0.125, 0.625, 0.2969], ["Si", 0.375, 0.875, 0.2969], ["Si", 0.625, 0.125, 0.2969], ["Si", 0.875, 0.375, 0.2969], ["Si", 0.625, 0.625, 0.2969], ["Si", 0.875, 0.875, 0.2969], ["Si", 0.0, 0.0, 0.2544], ["Si", 0.25, 0.25, 0.2544], ["Si", 0.0, 0.5, 0.2544], ["Si", 0.25, 0.75, 0.2544], ["Si", 0.5, 0.0, 0.2544], ["Si", 0.75, 0.25, 0.2544], ["Si", 0.5, 0.5, 0.2544], ["Si", 0.75, 0.75, 0.2544], ["Si", 0.125, 0.375, 0.212], ["Si", 0.375, 0.125, 0.212], ["Si", 0.125, 0.875, 0.212], ["Si", 0.375, 0.625, 0.212], ["Si", 0.625, 0.375, 0.212], ["Si", 0.875, 0.125, 0.212], ["Si", 0.625, 0.875, 0.212], ["Si", 0.875, 0.625, 0.212], ["Si", 0.0, 0.25, 0.1696], ["Si", 0.25, 0.0, 0.1696], ["Si", 0.0, 0.75, 0.1696], ["Si", 0.25, 0.5, 0.1696], ["Si", 0.5, 0.25, 0.1696], ["Si", 0.75, 0.0, 0.1696], ["Si", 0.5, 0.75, 0.1696], ["Si", 0.75, 0.5, 0.1696], ["Si", 0.125, 0.125, 0.1272], ["Si", 0.375, 0.375, 0.1272], ["Si", 0.125, 0.625, 0.1272], ["Si", 0.375, 0.875, 0.1272], ["Si", 0.625, 0.125, 0.1272], ["Si", 0.875, 0.375, 0.1272], ["Si", 0.625, 0.625, 0.1272], ["Si", 0.875, 0.875, 0.1272], ["Si", 0.9987, 0.0002, 0.0835], ["Si", 0.2472, 0.2524, 0.0875], ["Si", 0.9974, 0.5027, 0.0842], ["Si", 0.2488, 0.7541, 0.0819], ["Si", 0.5001, 0.9991, 0.0852], ["Si", 0.7493, 0.2494, 0.0825], ["Si", 0.501, 0.5, 0.0844], ["Si", 0.7535, 0.7452, 0.0856], ["Si", 0.1241, 0.3746, 0.0448], ["Si", 0.3704, 0.1279, 0.0465], ["Si", 0.1178, 0.8766, 0.0377], ["Si", 0.3852, 0.6328, 0.041], ["Si", 0.6144, 0.3672, 0.0396], ["Si", 0.8751, 0.1241, 0.039], ["Si", 0.6291, 0.872, 0.0452], ["Si", 0.8759, 0.6265, 0.0395], ["Si", 0.0308, 0.2286, 0.0], ["Si", 0.238, 0.0247, 0.0019], ["Si", 0.9654, 0.7803, 0.9939], ["Si", 0.2653, 0.4898, 0.0066], ["Si", 0.4522, 0.2688, 0.9983], ["Si", 0.7523, 0.9838, 0.9999], ["Si", 0.5441, 0.7283, 0.9985], ["Si", 0.7311, 0.5076, 0.002], ["O", 0.7204, 0.5821, 0.6899], ["O", 0.6786, 0.4248, 0.7605], ["O", 0.9153, 0.427, 0.5602], ["O", 0.8169, 0.2885, 0.8958], ["O", 0.1198, 0.1215, 0.4328], ["O", 0.6158, 0.6506, 0.8884], ["O", 0.594, 0.2351, 0.871], ["O", 0.9752, 0.2869, 0.9574], ["O", 0.9869, 0.2457, 0.7607], ["O", 0.8215, 0.0593, 0.675], ["O", 0.78, 0.4308, 0.9618], ["Si", 0.0573, 0.4649, 0.5527], ["Si", 0.7021, 0.7103, 0.6606], ["O", 0.8813, 0.45, 0.7204], ["O", 0.1015, 0.6582, 0.7233], ["Si", 0.2073, 0.3897, 0.4912], ["O", 0.2849, 0.3152, 0.644], ["Si", 0.2117, 0.9835, 0.7305], ["O", 0.0825, 0.4518, 0.674], ["O", 0.8882, 0.2226, 0.6114], ["O", 0.4459, 0.2004, 0.9524], ["O", 0.6953, 0.4504, 0.8514], ["O", 0.7674, 0.9727, 0.843], ["O", 0.4108, 0.2913, 0.7623], ["O", 0.5005, 0.4356, 0.6626], ["Si", 0.8842, 0.3759, 0.9304], ["O", 0.1483, 0.1405, 0.9833], ["Sc", 0.8641, 0.9193, 0.7207], ["O", 0.0439, 0.1395, 0.6637], ["O", 0.7232, 0.2133, 0.4688], ["O", 0.5183, 0.8799, 0.8788], ["O", 0.7025, 0.3313, 0.576], ["Si", 0.0863, 0.0158, 0.8664], ["Sc", 0.4338, 0.1092, 0.7416], ["O", 0.4883, 0.1022, 0.8123], ["O", 0.5476, 0.0434, 0.4639], ["O", 0.631, 0.1719, 0.742], ["O", 0.0422, 0.0751, 0.822], ["O", 0.3547, 0.3804, 0.987], ["O", 0.5804, 0.166, 0.5332], ["Si", 0.7217, 0.3046, 0.8581], ["Sc", 0.7978, 0.2753, 0.7528], ["O", 0.1276, 0.4893, 0.5959], ["O", 0.0883, 0.6893, 0.6423], ["O", 0.315, 0.9749, 0.7683], ["O", 0.1022, 0.8086, 0.5519], ["O", 0.836, 0.4536, 0.6326], ["O", 0.1997, 0.9082, 0.8561], ["O", 0.0754, 0.5895, 0.5256], ["Si", 0.43, 0.3134, 0.6431], ["O", 0.7868, 0.8056, 0.4652], ["Si", 0.7426, 0.8539, 0.5113], ["Sc", 0.6399, 0.6997, 0.5717], ["O", 0.1773, 0.7502, 0.4709], ["O", 0.6039, 0.9121, 0.77], ["O", 0.5352, 0.7973, 0.9513], ["Sc", 0.2655, 0.2365, 0.916], ["O", 0.9711, 0.8402, 0.6834], ["O", 0.4757, 0.284, 0.5964], ["Sc", 0.6417, 0.1143, 0.6735], ["O", 0.0102, 0.7277, 0.95], ["Si", 0.6075, 0.5677, 0.8471], ["Si", 0.1477, 0.546, 0.6415], ["Si", 0.8428, 0.8779, 0.8711], ["O", 0.6294, 0.64, 0.8024], ["O", 0.2707, 0.2821, 0.4636], ["Si", 0.9463, 0.7175, 0.8012], ["Si", 0.4628, 0.1895, 0.854], ["Sc", 0.4852, 0.0157, 0.9392], ["O", 0.1986, 0.3672, 0.7353], ["O", 0.7488, 0.8359, 0.908], ["O", 0.6455, 0.6291, 0.4355], ["O", 0.0683, 0.0058, 0.7461], ["O", 0.7194, 0.3181, 0.6873], ["Sc", 0.0568, 0.4919, 0.7374], ["Si", 0.1996, 0.7635, 0.8376], ["Si", 0.5676, 0.8606, 0.7248], ["Si", 0.3202, 0.4088, 0.7587], ["O", 0.8246, 0.7873, 0.5469], ["O", 0.1099, 0.3476, 0.5265], ["Sc", 0.438, 0.6374, 0.7844], ["O", 0.8941, 0.3705, 0.4415], ["O", 0.1461, 0.1205, 0.8936], ["Si", 0.7921, 0.4461, 0.6796], ["Sc", 0.3955, 0.9432, 0.8353], ["O", 0.3149, 0.4493, 0.5192], ["Sc", 0.4419, 0.6051, 0.6762], ["O", 0.9345, 0.5703, 0.79], ["O", 0.4866, 0.735, 0.7275], ["O", 0.3262, 0.9734, 0.9651], ["O", 0.4571, 0.5584, 0.4731], ["O", 0.8644, 0.774, 0.7632], ["O", 0.6542, 0.0306, 0.9652], ["Sc", 0.5535, 0.3542, 0.7222], ["Si", 0.4063, 0.5683, 0.521], ["O", 0.31, 0.6796, 0.5313], ["Si", 0.6498, 0.106, 0.494], ["O", 0.4807, 0.217, 0.6798], ["O", 0.3734, 0.8801, 0.4422], ["O", 0.2106, 0.4056, 0.906], ["O", 0.9566, 0.4845, 0.9089], ["Sc", 0.2946, 0.4733, 0.8585], ["O", 0.3603, 0.2949, 0.8559], ["O", 0.7956, 0.7266, 0.6234], ["O", 0.5198, 0.5762, 0.553], ["O", 0.2634, 0.1104, 0.7098], ["O", 0.2875, 0.5812, 0.6528], ["O", 0.3997, 0.0831, 0.8832], ["Si", 0.0957, 0.7632, 0.6881], ["Sc", 0.9578, 0.8147, 0.5913], ["Si", 0.9931, 0.1048, 0.776], ["O", 0.8593, 0.8855, 0.9852], ["O", 0.64, 0.119, 0.6133], ["O", 0.9723, 0.9403, 0.8863], ["O", 0.9413, 0.9837, 0.6068], ["O", 0.1228, 0.4717, 0.4578], ["O", 0.7488, 0.0034, 0.5086], ["O", 0.851, 0.0598, 0.7654], ["Sc", 0.0954, 0.5877, 0.9231], ["O", 0.1948, 0.6496, 0.8698], ["Sc", 0.6853, 0.059, 0.7996], ["O", 0.2718, 0.4996, 0.7954], ["Si", 0.6012, 0.2207, 0.5796], ["O", 0.8826, 0.7529, 0.8454], ["O", 0.6068, 0.8094, 0.5259], ["Sc", 0.1619, 0.2588, 0.6822], ["Si", 0.8379, 0.3514, 0.5946], ["Si", 0.9253, 0.0975, 0.638], ["O", 0.0895, 0.7602, 0.804], ["O", 0.698, 0.8175, 0.6982], ["Si", 0.1655, 0.7121, 0.5214], ["O", 0.7622, 0.2392, 0.8149], ["O", 0.5191, 0.9779, 0.6985], ["O", 0.1981, 0.5682, 0.9717], ["O", 0.2054, 0.8634, 0.6997], ["Sc", 0.7672, 0.583, 0.7606], ["O", 0.6357, 0.615, 0.9857], ["O", 0.419, 0.5067, 0.7361], ["O", 0.3372, 0.7648, 0.8164], ["O", 0.5682, 0.6995, 0.6386], ["Si", 0.6076, 0.7891, 0.9057], ["O", 0.4632, 0.5372, 0.8408]]}, "definitions": "The barrier for holes is the channel's valence edge less the insulator's, and that for electrons is the insulator's conduction edge less the channel's. By our own rule, the glass's valence edge passes over one filled level for every 20 anions, which in oxides usually puts it 0.2 to 0.7 eV under the highest, and with nitrogen can put it further. Its conduction edge passes over up to as many empty levels that are spread over fewer than ten atoms.", "run_times": ["r²SCAN and HSE06 on the channel's crystal in our DFT code (8 atoms): 26 s on 16 vCPUs (Intel Xeon).", "melt, quench and vibrations of the glass with PET-MAD, 6 runs (112 atoms): 978 to 3,005 s each on 4 vCPUs (AMD EPYC, Intel Xeon).", "r²SCAN relaxation of the glass in our DFT code, 6 runs (112 atoms): 117 to 459 s each on 16 vCPUs (AMD EPYC).", "levels of the glass in our DFT code, once with HSE06 and twice with dielectric-dependent PBE0, 6 runs (112 atoms): 226 to 379 s each on 16 vCPUs (AMD EPYC, Intel Xeon).", "melt and quench of the insulator on the channel with PET-MAD, 10 runs (230 atoms): 698 to 2,153 s each on 16 vCPUs (AMD EPYC, Intel Xeon).", "r²SCAN relaxation of the stack in our DFT code, 10 runs (230 atoms): 158 to 344 s each on 16 vCPUs (AMD EPYC, Intel Xeon)."]}